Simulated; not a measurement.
{"material": "amorphous Dy₂Ti₂O₇ on Ge₇Sn", "family": "amorphous insulators on silicon, germanium and other cubic channels", "design": {"channel": "Ge7Sn", "host": "Dy", "guest": "Ti", "share": 0.5, "nitrogen": 0}, "what": "one periodic stack of amorphous Dy₂Ti₂O₇ and Ge₇Sn(001), with two interfaces", "formula": "Dy24Sn12Ti24Ge76O100", "method": "A stack is periodic, with two abrupt interfaces on Ge₇Sn(001), and has no native oxide, interlayer, hydrogen or fixed charge. The insulator has just enough extra anions to take the electrons of the faces' cut bonds. The channel is an unstrained, ordered cell of eight atoms, and not a random alloy. The insulator was melted and quenched between the faces by the learned potential PET-MAD, with every mass set to 25 u, under restraints that keep the channel whole, its back bonds free of anions, the anions apart and the film unpolarised. Then r²SCAN relaxed it for up to about eight steps at one k-point, with the channel's inner planes held, and lined up the two sides by the potentials at their atoms. The insulator's edges are medians over 6 cells of the glass alone, which PET-MAD quenched and r²SCAN relaxed. They are from PBE0 with 1/ε∞ of exact exchange, in one snapshot of PET-MAD's zero-point and 300 K vibrations. The channel's edges are HSE06's at r²SCAN's lattice, with the valence edge raised as spin–orbit coupling raises r²SCAN's. The code is our DFT code, but for the channel's lattice and spin–orbit shift and the glass's ε∞, which are VASP's.", "check_against_measurements": {"summary": "This method failed its check, against internal photoemission from one group on 12 channels and photoemission from seven groups on silicon. Between channels, a change in the insulator's conduction edge over the channel's valence edge was 0.68 eV off (root mean square), where 0.5 was allowed and predicting no change gives 0.70. A change of insulator was 0.69 eV off for electrons, against 0.64, and 0.87 for holes, against 0.92. Without silica, both were about twice as far off as predicting no change. Against internal photoemission, the conduction edges of insulators other than silica lay 0.5 eV too low on silicon, on average, and 0.5 eV too high on germanium. Barriers for holes were 0.7 eV too high on average, and Al₂O₃'s and HfO₂'s on silicon 0.9 to 2.3 eV too high. Nine of the alloy channels weren't compared, SiGe among them. The channel's gap, which the barrier for electrons subtracts, is unchecked, as are the density, the permittivity and the bonds.", "properties": {}}, "known_limit": "Where our DFT code holds a lanthanide's 4f shell in the core, it uses pslibrary's PAW files with an added f projector. That projector was set by agreement with VASP, so a repeat in VASP isn't wholly independent.", "caveats": ["The potential feels no long-range field, and it sets where the ions near the interface end up, and so the interface's dipole. Melting eight pairs again in r²SCAN moved their mean barriers by up to 0.7 eV, and the standard errors leave that out.", "A stack has a gap if r²SCAN gives it over 0.3 eV at its one k-point. The others are averaged in, and the mean is unsound if they are the majority.", "The learned potential treated Dy as Y. DFT has Dy with its 4f shell in the core, so the edges leave out any 4f levels.", "By our own rule, a cell is partly crystallised if its cations' strongest Bragg peak is over half a perfect crystal's. Glassy ones have 0.15 to 0.4 of it, and some lie between.", "The hybrid's gaps of these glasses can miss those of real films by about 2 eV either way. Silica's is 9.9 eV against a measured 8.9 (Afanas'ev and Stesmans, 2000)."], "caution": "Some of these results are doubtful; see the notes after them.", "this_stack": {"electron_barrier_ev": 2.59, "hole_barrier_ev": 2.51, "r2scan_gap_at_one_k_point_ev": 0.244}, "mean_of_all_stacks": {"electron_barrier_ev": 2.353, "hole_barrier_ev": 2.746, "percent_with_a_gap": 90.0}, "partly_crystallised": false, "strongest_bragg_peak_of_the_cations": 0.21, "mean_atom_of_the_channel_faces": {"bonds_to_insulator_anions": 1.938, "bonds_to_insulator_cations": 0.0, "bonds_along_the_face": 0.125, "share_with_under_four_bonds": 0.0}, "largest_force_left_ev_angstrom": 0.181, "quench_ps": 13.8, "structure_from_learned_potential": {"lattice_angstrom": [[11.592, 0.0, 0.0], [0.0, 11.592, 0.0], [0.0, 0.0, 32.549]], "sites_fractional": [["Ge", 0.0297, 0.0168, 0.4546], ["Ge", 0.2297, 0.2381, 0.456], ["Ge", 0.0555, 0.5293, 0.4522], ["Ge", 0.254, 0.7456, 0.4427], ["Ge", 0.4574, 0.948, 0.4503], ["Ge", 0.7453, 0.2619, 0.4545], ["Ge", 0.4869, 0.464, 0.45], ["Ge", 0.7184, 0.7584, 0.4543], ["Ge", 0.1335, 0.377, 0.404], ["Sn", 0.3754, 0.1251, 0.4082], ["Ge", 0.1243, 0.8767, 0.4042], ["Sn", 0.3944, 0.6193, 0.401], ["Ge", 0.6311, 0.3736, 0.4026], ["Sn", 0.8765, 0.1258, 0.4086], ["Ge", 0.6184, 0.88, 0.4026], ["Sn", 0.8731, 0.6261, 0.4128], ["Ge", 0.0028, 0.2557, 0.3592], ["Ge", 0.2476, 0.9991, 0.3583], ["Ge", 0.998, 0.7521, 0.3602], ["Ge", 0.2519, 0.4968, 0.3568], ["Ge", 0.5048, 0.2521, 0.3584], ["Ge", 0.7472, 0.0017, 0.3589], ["Ge", 0.5088, 0.7572, 0.3549], ["Ge", 0.75, 0.5015, 0.3588], ["Ge", 0.125, 0.125, 0.3131], ["Ge", 0.375, 0.375, 0.3131], ["Ge", 0.125, 0.625, 0.3131], ["Ge", 0.375, 0.875, 0.3131], ["Ge", 0.625, 0.125, 0.3131], ["Ge", 0.875, 0.375, 0.3131], ["Ge", 0.625, 0.625, 0.3131], ["Ge", 0.875, 0.875, 0.3131], ["Ge", 0.0041, 0.9959, 0.2701], ["Ge", 0.2459, 0.2541, 0.2701], ["Ge", 0.0041, 0.4959, 0.2701], ["Ge", 0.2459, 0.7541, 0.2701], ["Ge", 0.5041, 0.9959, 0.2701], ["Ge", 0.7459, 0.2541, 0.2701], ["Ge", 0.5041, 0.4959, 0.2701], ["Ge", 0.7459, 0.7541, 0.2701], ["Ge", 0.125, 0.375, 0.2241], ["Sn", 0.375, 0.125, 0.2241], ["Ge", 0.125, 0.875, 0.2241], ["Sn", 0.375, 0.625, 0.2241], ["Ge", 0.625, 0.375, 0.2241], ["Sn", 0.875, 0.125, 0.2241], ["Ge", 0.625, 0.875, 0.2241], ["Sn", 0.875, 0.625, 0.2241], ["Ge", 0.0041, 0.2541, 0.1781], ["Ge", 0.2459, 0.9959, 0.1781], ["Ge", 0.0041, 0.7541, 0.1781], ["Ge", 0.2459, 0.4959, 0.1781], ["Ge", 0.5041, 0.2541, 0.1781], ["Ge", 0.7459, 0.9959, 0.1781], ["Ge", 0.5041, 0.7541, 0.1781], ["Ge", 0.7459, 0.4959, 0.1781], ["Ge", 0.125, 0.125, 0.135], ["Ge", 0.375, 0.375, 0.135], ["Ge", 0.125, 0.625, 0.135], ["Ge", 0.375, 0.875, 0.135], ["Ge", 0.625, 0.125, 0.135], ["Ge", 0.875, 0.375, 0.135], ["Ge", 0.625, 0.625, 0.135], ["Ge", 0.875, 0.875, 0.135], ["Ge", 0.9998, 0.004, 0.0928], ["Ge", 0.2458, 0.2488, 0.0917], ["Ge", 0.0096, 0.4959, 0.0917], ["Ge", 0.2444, 0.751, 0.0919], ["Ge", 0.5024, 0.0008, 0.0919], ["Ge", 0.7493, 0.2475, 0.0907], ["Ge", 0.5071, 0.4992, 0.0927], ["Ge", 0.7465, 0.7523, 0.0916], ["Ge", 0.1335, 0.3765, 0.046], ["Sn", 0.3705, 0.1212, 0.0426], ["Ge", 0.1188, 0.8788, 0.0509], ["Sn", 0.3789, 0.6255, 0.0451], ["Ge", 0.6237, 0.3708, 0.0482], ["Sn", 0.8775, 0.124, 0.0405], ["Ge", 0.6266, 0.8811, 0.049], ["Sn", 0.8816, 0.626, 0.0457], ["Ge", 0.0017, 0.2741, 0.9975], ["Ge", 0.2574, 0.961, 0.0009], ["Ge", 0.9817, 0.7883, 0.0014], ["Ge", 0.3061, 0.4445, 0.0054], ["Ge", 0.4676, 0.2938, 0.0043], ["Ge", 0.7553, 0.9726, 0.9964], ["Ge", 0.4929, 0.7801, 0.0027], ["Ge", 0.7709, 0.4676, 0.0035], ["O", 0.8487, 0.8518, 0.9789], ["O", 0.8102, 0.1929, 0.643], ["O", 0.1217, 0.3059, 0.5769], ["O", 0.0775, 0.2049, 0.9603], ["O", 0.3349, 0.3898, 0.5789], ["O", 0.3735, 0.8668, 0.9864], ["O", 0.4076, 0.9087, 0.8013], ["O", 0.886, 0.3764, 0.9804], ["O", 0.3087, 0.8828, 0.6422], ["O", 0.4641, 0.2113, 0.5544], ["O", 0.0858, 0.7594, 0.9657], ["Ti", 0.082, 0.1818, 0.6078], ["Ti", 0.0874, 0.5762, 0.6884], ["O", 0.1294, 0.926, 0.7397], ["O", 0.5868, 0.7094, 0.4771], ["Ti", 0.2164, 0.9546, 0.6039], ["O", 0.2666, 0.0815, 0.8277], ["Dy", 0.506, 0.9601, 0.6716], ["O", 0.6816, 0.8127, 0.7894], ["Ti", 0.8038, 0.0979, 0.5952], ["O", 0.7512, 0.15, 0.8697], ["O", 0.8521, 0.6332, 0.813], ["O", 0.3512, 0.8432, 0.4721], ["Ti", 0.7333, 0.289, 0.8457], ["O", 0.1254, 0.8031, 0.6048], ["Ti", 0.8882, 0.4702, 0.9206], ["O", 0.9303, 0.5429, 0.7085], ["Dy", 0.344, 0.4557, 0.6421], ["Ti", 0.9035, 0.8535, 0.5324], ["O", 0.196, 0.2875, 0.8784], ["O", 0.7399, 0.3641, 0.7257], ["O", 0.0507, 0.2243, 0.6605], ["Dy", 0.8926, 0.999, 0.8521], ["Dy", 0.2932, 0.7166, 0.578], ["O", 0.8627, 0.3332, 0.8021], ["O", 0.5382, 0.21, 0.6351], ["O", 0.9602, 0.2337, 0.7341], ["O", 0.1475, 0.3513, 0.7935], ["O", 0.4507, 0.6557, 0.7076], ["O", 0.4681, 0.0653, 0.8776], ["Ti", 0.3963, 0.24, 0.7221], ["Dy", 0.5132, 0.5202, 0.8368], ["O", 0.2867, 0.4856, 0.9559], ["O", 0.8446, 0.951, 0.5761], ["O", 0.837, 0.3815, 0.879], ["O", 0.3365, 0.459, 0.8465], ["O", 0.152, 0.513, 0.7355], ["Ti", 0.8221, 0.1993, 0.7651], ["O", 0.6389, 0.6514, 0.8652], ["O", 0.5074, 0.9876, 0.5], ["O", 0.3773, 0.8604, 0.717], ["Ti", 0.5349, 0.6422, 0.524], ["O", 0.3422, 0.6442, 0.6362], ["O", 0.9556, 0.8637, 0.8071], ["O", 0.1787, 0.9792, 0.9564], ["Ti", 0.6031, 0.341, 0.7598], ["Dy", 0.786, 0.9302, 0.7359], ["O", 0.7486, 0.6045, 0.6398], ["O", 0.4162, 0.0883, 0.7101], ["Ti", 0.8453, 0.6697, 0.683], ["Dy", 0.2927, 0.0027, 0.756], ["O", 0.4559, 0.9968, 0.5918], ["O", 0.4866, 0.7857, 0.5556], ["Dy", 0.5971, 0.1511, 0.9108], ["O", 0.794, 0.8266, 0.8719], ["Ti", 0.4299, 0.9227, 0.5427], ["Ti", 0.9122, 0.153, 0.6866], ["O", 0.5417, 0.2993, 0.7081], ["O", 0.4206, 0.6354, 0.7975], ["Ti", 0.0241, 0.671, 0.5817], ["Ti", 0.7789, 0.5597, 0.5868], ["Dy", 0.2067, 0.4889, 0.8972], ["O", 0.2444, 0.1238, 0.5941], ["O", 0.0574, 0.4464, 0.4984], ["O", 0.9411, 0.1762, 0.5781], ["O", 0.1572, 0.5904, 0.569], ["O", 0.6002, 0.3303, 0.8676], ["Dy", 0.7136, 0.8225, 0.6085], ["Dy", 0.5029, 0.7806, 0.763], ["Ti", 0.366, 0.9791, 0.8505], ["Dy", 0.7291, 0.7094, 0.9239], ["O", 0.5186, 0.2588, 0.9567], ["O", 0.3065, 0.3261, 0.6889], ["Dy", 0.2439, 0.4774, 0.5203], ["Ti", 0.5807, 0.6323, 0.6751], ["O", 0.6946, 0.1687, 0.565], ["Ti", 0.5561, 0.1221, 0.5927], ["Dy", 0.1346, 0.32, 0.7247], ["O", 0.8936, 0.6214, 0.9053], ["Dy", 0.0296, 0.8563, 0.6661], ["O", 0.0876, 0.524, 0.8435], ["O", 0.0334, 0.4287, 0.9179], ["O", 0.8535, 0.7266, 0.5781], ["O", 0.8058, 0.3338, 0.4994], ["Ti", 0.0464, 0.8169, 0.7657], ["O", 0.1743, 0.6285, 0.4705], ["Dy", 0.951, 0.3558, 0.5452], ["O", 0.9793, 0.9642, 0.5019], ["Ti", 0.1558, 0.8317, 0.9164], ["O", 0.6647, 0.0115, 0.6209], ["Ti", 0.7403, 0.7322, 0.8309], ["O", 0.7856, 0.8205, 0.4978], ["O", 0.3796, 0.6064, 0.5315], ["O", 0.8449, 0.0643, 0.7899], ["O", 0.7433, 0.5274, 0.955], ["Dy", 0.1487, 0.1215, 0.9038], ["O", 0.5579, 0.4862, 0.4997], ["O", 0.3529, 0.4102, 0.466], ["O", 0.0348, 0.8842, 0.889], ["O", 0.1516, 0.4756, 0.6568], ["O", 0.4451, 0.3171, 0.7758], ["O", 0.6121, 0.9096, 0.7198], ["O", 0.7689, 0.127, 0.7185], ["O", 0.5426, 0.4896, 0.6539], ["O", 0.9369, 0.0052, 0.6931], ["Ti", 0.3256, 0.7477, 0.6805], ["Dy", 0.6236, 0.3269, 0.5317], ["Ti", 0.3074, 0.2448, 0.5613], ["O", 0.8198, 0.8211, 0.6646], ["O", 0.2736, 0.9028, 0.5528], ["O", 0.6847, 0.0295, 0.9549], ["O", 0.0816, 0.0124, 0.6244], ["O", 0.9373, 0.7712, 0.7261], ["O", 0.7065, 0.6367, 0.7147], ["O", 0.9335, 0.5234, 0.5754], ["O", 0.9869, 0.6689, 0.6473], ["O", 0.582, 0.7429, 0.9629], ["Dy", 0.2972, 0.2719, 0.8197], ["O", 0.7332, 0.4077, 0.5855], ["Dy", 0.2288, 0.5538, 0.7957], ["O", 0.1744, 0.6903, 0.894], ["O", 0.5643, 0.7707, 0.6478], ["Dy", 0.0203, 0.3364, 0.8464], ["O", 0.6158, 0.2198, 0.4779], ["O", 0.6499, 0.6262, 0.5614], ["Dy", 0.8205, 0.5023, 0.7633], ["O", 0.1307, 0.7164, 0.7955], ["O", 0.0222, 0.7505, 0.5328], ["O", 0.6398, 0.4727, 0.7891], ["O", 0.6711, 0.2297, 0.7915], ["Dy", 0.0095, 0.6971, 0.8528], ["O", 0.2506, 0.269, 0.5103], ["O", 0.1243, 0.1284, 0.4704], ["O", 0.2746, 0.9148, 0.8891], ["O", 0.0042, 0.1429, 0.8662], ["O", 0.2617, 0.1938, 0.7529], ["Dy", 0.6683, 0.3354, 0.6603], ["O", 0.1759, 0.7212, 0.6942]]}, "structure_after_r2scan": {"lattice_angstrom": [[11.592, 0.0, 0.0], [0.0, 11.592, 0.0], [0.0, 0.0, 32.549]], "sites_fractional": [["Ge", 0.0359, 0.0173, 0.4543], ["Ge", 0.2389, 0.2478, 0.4532], ["Ge", 0.0551, 0.5255, 0.4523], ["Ge", 0.2516, 0.7428, 0.4392], ["Ge", 0.4611, 0.9432, 0.4466], ["Ge", 0.7428, 0.2636, 0.4556], ["Ge", 0.479, 0.4528, 0.443], ["Ge", 0.7244, 0.759, 0.45], ["Ge", 0.1299, 0.3752, 0.4028], ["Sn", 0.3758, 0.1225, 0.4073], ["Ge", 0.122, 0.8771, 0.4019], ["Sn", 0.3903, 0.6155, 0.3977], ["Ge", 0.6316, 0.3669, 0.3992], ["Sn", 0.8743, 0.1246, 0.4094], ["Ge", 0.6196, 0.8747, 0.3995], ["Sn", 0.8751, 0.6236, 0.4114], ["Ge", 0.0006, 0.2539, 0.3593], ["Ge", 0.247, 0.9985, 0.3577], ["Ge", 0.9982, 0.7513, 0.359], ["Ge", 0.2467, 0.4931, 0.3556], ["Ge", 0.5037, 0.2481, 0.3571], ["Ge", 0.7469, 0.0012, 0.3584], ["Ge", 0.5073, 0.7549, 0.3539], ["Ge", 0.7498, 0.4995, 0.3581], ["Ge", 0.125, 0.125, 0.3131], ["Ge", 0.375, 0.375, 0.3131], ["Ge", 0.125, 0.625, 0.3131], ["Ge", 0.375, 0.875, 0.3131], ["Ge", 0.625, 0.125, 0.3131], ["Ge", 0.875, 0.375, 0.3131], ["Ge", 0.625, 0.625, 0.3131], ["Ge", 0.875, 0.875, 0.3131], ["Ge", 0.0041, 0.9959, 0.2701], ["Ge", 0.2459, 0.2541, 0.2701], ["Ge", 0.0041, 0.4959, 0.2701], ["Ge", 0.2459, 0.7541, 0.2701], ["Ge", 0.5041, 0.9959, 0.2701], ["Ge", 0.7459, 0.2541, 0.2701], ["Ge", 0.5041, 0.4959, 0.2701], ["Ge", 0.7459, 0.7541, 0.2701], ["Ge", 0.125, 0.375, 0.2241], ["Sn", 0.375, 0.125, 0.2241], ["Ge", 0.125, 0.875, 0.2241], ["Sn", 0.375, 0.625, 0.2241], ["Ge", 0.625, 0.375, 0.2241], ["Sn", 0.875, 0.125, 0.2241], ["Ge", 0.625, 0.875, 0.2241], ["Sn", 0.875, 0.625, 0.2241], ["Ge", 0.0041, 0.2541, 0.1781], ["Ge", 0.2459, 0.9959, 0.1781], ["Ge", 0.0041, 0.7541, 0.1781], ["Ge", 0.2459, 0.4959, 0.1781], ["Ge", 0.5041, 0.2541, 0.1781], ["Ge", 0.7459, 0.9959, 0.1781], ["Ge", 0.5041, 0.7541, 0.1781], ["Ge", 0.7459, 0.4959, 0.1781], ["Ge", 0.125, 0.125, 0.135], ["Ge", 0.375, 0.375, 0.135], ["Ge", 0.125, 0.625, 0.135], ["Ge", 0.375, 0.875, 0.135], ["Ge", 0.625, 0.125, 0.135], ["Ge", 0.875, 0.375, 0.135], ["Ge", 0.625, 0.625, 0.135], ["Ge", 0.875, 0.875, 0.135], ["Ge", 0.0002, 0.0048, 0.092], ["Ge", 0.2445, 0.2482, 0.091], ["Ge", 0.0104, 0.4954, 0.0913], ["Ge", 0.243, 0.7525, 0.091], ["Ge", 0.5021, 0.0005, 0.0918], ["Ge", 0.7468, 0.249, 0.0906], ["Ge", 0.5054, 0.5013, 0.0926], ["Ge", 0.7469, 0.7516, 0.0916], ["Ge", 0.1325, 0.3754, 0.0444], ["Sn", 0.3728, 0.1225, 0.0414], ["Ge", 0.1202, 0.883, 0.0482], ["Sn", 0.3757, 0.6245, 0.0439], ["Ge", 0.6209, 0.3728, 0.0476], ["Sn", 0.8744, 0.1247, 0.0396], ["Ge", 0.6228, 0.8766, 0.0488], ["Sn", 0.8839, 0.627, 0.0447], ["Ge", 0.9926, 0.2774, 0.9964], ["Ge", 0.259, 0.9661, 0.9971], ["Ge", 0.9829, 0.7891, 0.9998], ["Ge", 0.3055, 0.4439, 0.0042], ["Ge", 0.4683, 0.2949, 0.003], ["Ge", 0.7543, 0.9669, 0.9975], ["Ge", 0.4883, 0.7792, 0.0014], ["Ge", 0.7669, 0.4747, 0.0034], ["O", 0.8456, 0.8475, 0.9781], ["O", 0.8151, 0.2032, 0.641], ["O", 0.1309, 0.2984, 0.5758], ["O", 0.0572, 0.2099, 0.9558], ["O", 0.3359, 0.3938, 0.5784], ["O", 0.3703, 0.8662, 0.9839], ["O", 0.4014, 0.9227, 0.7984], ["O", 0.8784, 0.3816, 0.9788], ["O", 0.3312, 0.8816, 0.639], ["O", 0.467, 0.2195, 0.5561], ["O", 0.0774, 0.7748, 0.9598], ["Ti", 0.0872, 0.1729, 0.6077], ["Ti", 0.095, 0.5795, 0.6871], ["O", 0.1248, 0.9215, 0.7325], ["O", 0.6046, 0.6995, 0.4757], ["Ti", 0.2285, 0.9449, 0.6025], ["O", 0.2607, 0.0905, 0.8379], ["Dy", 0.5096, 0.9706, 0.6713], ["O", 0.6771, 0.8237, 0.7889], ["Ti", 0.8029, 0.1006, 0.5957], ["O", 0.7411, 0.1623, 0.8694], ["O", 0.8481, 0.6465, 0.8106], ["O", 0.3545, 0.8381, 0.4651], ["Ti", 0.7236, 0.3037, 0.8457], ["O", 0.151, 0.8012, 0.6028], ["Ti", 0.8803, 0.4793, 0.9209], ["O", 0.9321, 0.5471, 0.7041], ["Dy", 0.3515, 0.4515, 0.6427], ["Ti", 0.896, 0.8575, 0.5293], ["O", 0.1833, 0.3015, 0.8778], ["O", 0.7338, 0.3706, 0.7279], ["O", 0.0519, 0.219, 0.6593], ["Dy", 0.8843, 0.0149, 0.8489], ["Dy", 0.3189, 0.7122, 0.5774], ["O", 0.8529, 0.3513, 0.8005], ["O", 0.5398, 0.1992, 0.6379], ["O", 0.9543, 0.2443, 0.7328], ["O", 0.1411, 0.3584, 0.7934], ["O", 0.4595, 0.6583, 0.7077], ["O", 0.48, 0.0561, 0.8767], ["Ti", 0.3881, 0.2416, 0.7243], ["Dy", 0.5053, 0.5367, 0.8373], ["O", 0.2846, 0.4834, 0.9543], ["O", 0.8423, 0.9507, 0.5715], ["O", 0.8292, 0.3924, 0.8785], ["O", 0.3281, 0.469, 0.8453], ["O", 0.1551, 0.5153, 0.734], ["Ti", 0.8098, 0.2234, 0.7628], ["O", 0.6343, 0.6669, 0.8644], ["O", 0.5157, 0.9787, 0.4956], ["O", 0.3807, 0.8649, 0.7153], ["Ti", 0.5393, 0.6265, 0.52], ["O", 0.36, 0.6389, 0.6354], ["O", 0.9352, 0.8905, 0.7976], ["O", 0.1928, 0.9889, 0.9495], ["Ti", 0.5876, 0.3564, 0.7619], ["Dy", 0.7849, 0.9465, 0.7408], ["O", 0.7501, 0.6181, 0.6334], ["O", 0.4083, 0.0913, 0.7095], ["Ti", 0.8504, 0.6733, 0.6791], ["Dy", 0.2863, 0.0018, 0.753], ["O", 0.4848, 0.9884, 0.5884], ["O", 0.508, 0.7714, 0.5531], ["Dy", 0.6009, 0.1385, 0.914], ["O", 0.8009, 0.8358, 0.8701], ["Ti", 0.453, 0.9135, 0.5412], ["Ti", 0.9094, 0.1583, 0.6863], ["O", 0.5337, 0.3017, 0.7105], ["O", 0.4099, 0.6478, 0.7963], ["Ti", 0.0484, 0.6641, 0.5849], ["Ti", 0.78, 0.5702, 0.581], ["Dy", 0.2001, 0.4982, 0.8971], ["O", 0.2528, 0.1165, 0.5912], ["O", 0.0606, 0.446, 0.4987], ["O", 0.9486, 0.1706, 0.5782], ["O", 0.1764, 0.5915, 0.5671], ["O", 0.5911, 0.3587, 0.8617], ["Dy", 0.7147, 0.8286, 0.6085], ["Dy", 0.5001, 0.7891, 0.7633], ["Ti", 0.3672, 0.9809, 0.8509], ["Dy", 0.728, 0.7229, 0.9247], ["O", 0.5224, 0.2588, 0.9553], ["O", 0.3005, 0.3252, 0.6898], ["Dy", 0.2476, 0.4741, 0.5196], ["Ti", 0.5845, 0.6326, 0.6733], ["O", 0.6973, 0.1775, 0.5649], ["Ti", 0.5585, 0.1306, 0.5909], ["Dy", 0.1308, 0.3225, 0.7275], ["O", 0.8864, 0.6287, 0.9033], ["Dy", 0.0357, 0.8637, 0.6676], ["O", 0.0796, 0.5342, 0.8414], ["O", 0.0254, 0.4396, 0.9162], ["O", 0.7922, 0.721, 0.5597], ["O", 0.8118, 0.3403, 0.4966], ["Ti", 0.0355, 0.8241, 0.7634], ["O", 0.1723, 0.6281, 0.4676], ["Dy", 0.9472, 0.3591, 0.5487], ["O", 0.9963, 0.9599, 0.5016], ["Ti", 0.1599, 0.84, 0.9122], ["O", 0.6794, 0.0186, 0.6214], ["Ti", 0.7372, 0.7435, 0.8307], ["O", 0.7976, 0.8474, 0.4847], ["O", 0.3822, 0.6057, 0.5243], ["O", 0.8267, 0.0865, 0.7886], ["O", 0.7407, 0.5404, 0.9552], ["Dy", 0.136, 0.133, 0.9014], ["O", 0.5487, 0.4754, 0.4904], ["O", 0.3401, 0.4019, 0.4567], ["O", 0.0467, 0.9012, 0.8815], ["O", 0.1601, 0.4854, 0.6532], ["O", 0.432, 0.3274, 0.7763], ["O", 0.6171, 0.9176, 0.7181], ["O", 0.761, 0.1448, 0.7151], ["O", 0.5529, 0.4846, 0.654], ["O", 0.9293, 0.0092, 0.6928], ["Ti", 0.339, 0.7477, 0.6791], ["Dy", 0.6347, 0.3483, 0.5339], ["Ti", 0.3031, 0.2464, 0.5615], ["O", 0.8397, 0.8219, 0.6566], ["O", 0.2988, 0.8958, 0.551], ["O", 0.6874, 0.0147, 0.9532], ["O", 0.0935, 0.0066, 0.6243], ["O", 0.9367, 0.7709, 0.7225], ["O", 0.7136, 0.6394, 0.7103], ["O", 0.9422, 0.5423, 0.5735], ["O", 0.9993, 0.6742, 0.6432], ["O", 0.5753, 0.7476, 0.9602], ["Dy", 0.2884, 0.2799, 0.8219], ["O", 0.7754, 0.4035, 0.5775], ["Dy", 0.2217, 0.5643, 0.796], ["O", 0.1641, 0.6934, 0.892], ["O", 0.5663, 0.7733, 0.6471], ["Dy", 0.01, 0.3511, 0.8464], ["O", 0.615, 0.2298, 0.4801], ["O", 0.6247, 0.5514, 0.5575], ["Dy", 0.8124, 0.5179, 0.7613], ["O", 0.117, 0.7272, 0.7948], ["O", 0.0072, 0.7529, 0.5412], ["O", 0.6264, 0.496, 0.7851], ["O", 0.66, 0.2454, 0.7915], ["Dy", 0.0021, 0.7048, 0.8537], ["O", 0.2594, 0.2691, 0.5083], ["O", 0.1344, 0.1296, 0.4633], ["O", 0.2959, 0.8849, 0.8853], ["O", 0.9945, 0.1572, 0.8616], ["O", 0.2551, 0.1922, 0.7554], ["Dy", 0.6679, 0.3226, 0.6664], ["O", 0.1878, 0.7205, 0.6901]]}, "definitions": "The barrier for holes is the channel's valence edge less the insulator's, and that for electrons is the insulator's conduction edge less the channel's. By our own rule, the glass's valence edge passes over one filled level for every 20 anions, which in oxides usually puts it 0.2 to 0.7 eV under the highest, and with nitrogen can put it further. Its conduction edge passes over up to as many empty levels that are spread over fewer than ten atoms.", "notes_on_the_results": {"caveats": ["The channel has next to no gap in this calculation, and any that the real one has would lower the barrier for electrons."]}, "run_times": ["r²SCAN and HSE06 on the channel's crystal in our DFT code (8 atoms): 55 s on 16 vCPUs (Intel Xeon).", "melt, quench and vibrations of the glass with PET-MAD, 6 runs (99 atoms): 981 to 2,025 s each on 4 vCPUs (AMD EPYC, Intel Xeon).", "r²SCAN relaxation of the glass in our DFT code, 6 runs (99 atoms): 337 to 877 s each on 16 vCPUs (Intel Xeon).", "levels of the glass in our DFT code, once with HSE06 and twice with dielectric-dependent PBE0, 6 runs (99 atoms): 221 to 530 s each on 16 vCPUs (AMD EPYC, Intel Xeon).", "melt and quench of the insulator on the channel with PET-MAD, 10 runs (236 atoms): 574 to 1,165 s each on 16 vCPUs (AMD EPYC, Intel Xeon).", "r²SCAN relaxation of the stack in our DFT code, 10 runs (236 atoms): 508 to 1,145 s each on 16 vCPUs (Intel Xeon)."]}